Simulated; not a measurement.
{"fragment": "CH3", "formula": "CH3", "covered_by": "Br*, 8 in the cell, or 6.5 a nm²", "face": "tetragonal MoSi₂(112)", "about": "Part of a network of reactions for the thermal atomic layer deposition of MoSi2 on itself. The slab was cut from the crystal at rev-vdW-DF2's lattice (a = 3.215, c = 7.867 Å), and is 8.3 Å thick, with its lowest 57% of atoms held and Si outermost. In rev-vdW-DF2 it had the lowest surface energy of 19 endings of 9 low-index faces that aren't polar, each in its smallest cell, at chemical potentials midway between those of the film's equilibria with its two neighbouring solids. In rev-vdW-DF2's tests of this slab with Cl, CO and an adatom, a finer k-mesh than the energies' moved an energy of adsorption by up to 0.02 eV (1.8%), a wider cell (where the site was the same) by 0.03 eV (2.3%), and more held layers by 0.09 eV (7.4%), where the percentages are of those energies' mean size. Its outer atoms shift off their symmetric places, in patterns that lie within 0.02 eV a cell of one another. The film is taken to be this form of the crystal, though it may grow in another, or be amorphous.", "method": "Plane-wave PAW DFT in our DFT code. rev-vdW-DF2 made the structures and vibrations, from starts that learned potentials proposed, and r²SCAN+rVV10, optB88-vdW and RPBE are single points on those structures. optB88-vdW is close kin to rev-vdW-DF2, so their agreement shows little. RPBE has no dispersion, so it binds large fragments too weakly, to the slab and to each other. A star marks what is adsorbed. Energies are electronic, with no zero-point energy unless they say so. PET-MAD ran with D3 dispersion. The slab is Mo24Si60, with its lowest 48 atoms held, in a cell of 1.24 nm² by 25 Å, with a dipole correction. Its k-mesh is 2×2 shifted for structures and 3×3 for energies, which are extrapolated from a Gaussian smearing of 0.2 eV. Each energy had a search for lower electronic states. rev-vdW-DF2's also tested for a magnet, and the other methods have spin only where it found one. In a bond or a structure the slab's atoms are marked (s) and the layer's (l), and z is from the slab's highest atom under the layer alone. Atoms count as bonded within 1.22 times the sum of their covalent radii plus 0.1 Å, and hollows of different stacking aren't told apart. Wavenumbers are with the slab held still, so by the reduced mass the stretch of a bond to one of its atoms is too low, by up to about half where that atom is much the lighter. The layer is held still too, so the stretch of a heavy atom's bond to one of its light atoms can be several times too low. The layer's copies are spectators, and whatever the equation names is added to them. Every structure has that same count, which stay whole on the slab but are arranged anew, and its energy is taken against the layer alone, as its own search arranged it, which needn't be the lowest way. What is added can squeeze the spectators into the rest of a small cell, which can cost more than on a wide face at this coverage. Only a metal atom that is added, bare or in a complex, may bond to spectators, and not if one of its ligands is their like. Any other bond to one counts as another species, and so as another step. Whether such a layer would form, or last at a process's temperature, isn't tested here.", "the_layer_alone_in_rev-vdW-DF2": {"copies_by_their_bonds": {"Br to 1 Si": 6, "Br to 1 Mo and 1 Si": 2}, "it_rebuilds_the_face": "It moves atoms of the slab by up to about 0.9 Å."}, "known_errors": ["Against 9 binding energies of H, O and small molecules on Ru, Rh and Ir, derived from measurements, the mean absolute error was 0.33 eV (29% of the mean size) in rev-vdW-DF2, 0.49 (43%) in r²SCAN+rVV10, 0.33 (29%) in optB88-vdW and 0.29 (25%) in RPBE. In rev-vdW-DF2, all of them were too strong. RPBE's error is mostly that of NH₃ and two alkanes, which it binds too weakly or not at all. In rev-vdW-DF2, 7 differences between them of over 0.2 eV (0.61 on average) were 25% off, and 100% had the right sign. So rev-vdW-DF2 missed our pass mark (0.2 eV and 25%, with differences under 50% off and 85% right in sign). Trends between faces are barely tested. No measured case had a halogen, a precursor or a large ligand, or was on Mo or a compound.", "That check is of clean faces. Among spectators only two values were checked, water's binding among O on Ru and CO's barrier to burning among O on Rh (with 0.44 of a layer, against the measured 0.5), and the mean absolute error was 0.18 eV (20% of the mean size) in rev-vdW-DF2, 0.33 (37%) in r²SCAN+rVV10, 0.18 (21%) in optB88-vdW and 0.27 (30%) in RPBE. These are too few for a pass.", "A lower arrangement may exist. A fragment that is no step's reactant has seldom had such a start.", "Of 161 random states and tops on covered faces, a search twice as long from another seed found one lower by over 0.1 eV for 29 (18%), by 1.12 eV at most, and only a higher one for 25. It found one for 1 of the 2 that had none.", "In 14 random cases with no spin in the narrower cells, VASP's r²SCAN+rVV10 gave the saddles' heights over their two ends within 0.008 eV of this program's on average (1.0% of their mean size), and 0.04 eV at worst."], "search": "The learned potential PET-MAD relaxed 124 starts, and then 64 changes to the lowest. Some were set aside, as it bonded to a spectator (20 starts); a spectator rose out of contact with the slab (2 starts); one of the slab's atoms left its site (1 start). Another learned potential relaxed the lowest again. DFT relaxed 2 of the proposed structures.", "reaction": "CH3(g) → CH3*", "its_energy_eV": {"covered": {"rev-vdW-DF2": -2.6, "r²SCAN+rVV10": -2.54, "optB88-vdW": -2.64, "RPBE": -1.78, "range": "0.86 eV, 36% of their mean size (0.10 eV without RPBE)", "signs": "agree"}, "clean": {"rev-vdW-DF2": -2.84, "r²SCAN+rVV10": -2.8, "optB88-vdW": -2.82, "RPBE": -2.48}}, "rise_from_the_clean_face_eV": {"rev-vdW-DF2": 0.24, "r²SCAN+rVV10": 0.26, "optB88-vdW": 0.18, "RPBE": 0.7, "range": "0.52 eV, 151% of their mean size (0.08 eV without RPBE)", "signs": "agree"}, "in_rev-vdW-DF2": {"bonded": "C to 1 Si", "bonded_on_the_clean_face": "C to 1 Si", "bonds_to_the_slab_Å": {"C1–Si(s)": [1.88]}, "own_bonds_Å": {"C1–H2": 1.1, "C1–H3": 1.1, "C1–H4": 1.1}, "bader_charge_e": -0.6, "bader_charges_e": {"C1": -0.73, "H2": 0.04, "H3": 0.04, "H4": 0.05}, "work_function_eV": {"the_layer_alone": 5.46, "with_it": 5.2}, "to_the_nearest_spectators_Å": ["H4–Br(l) 2.94", "H2–Br(l) 3.00", "H3–Br(l) 3.09"], "structure_Å": "C1 0.00 0.00 2.47; H2 -0.36 -1.04 2.45; H3 1.06 0.01 2.76; H4 -0.59 0.57 3.19; Si(s) -0.15 0.71 0.74; Br(l) -2.83 2.23 2.25; Br(l) -3.32 -1.48 2.25; Br(l) 3.78 -1.33 2.18"}, "notes_on_the_results": {"doubts": ["CH3*, with the layer, moves an atom of the slab by about 1.58 Å, so it doesn't simply lie on the face as that was cut."]}, "run_times": ["a search for a fragment's layers with the learned potential PET-MAD (102 atoms): 2,178 s on 16 vCPUs (AMD EPYC).", "anneals by molecular dynamics, and relaxations with a learned potential, and not DFT (92 atoms): 84 s on one shared H100.", "relaxations with a learned potential, and not DFT, 2 runs (92 to 96 atoms): 2 s each on one shared H100.", "rev-vdW-DF2 relaxation of a slab in our DFT code, 7 runs (92 to 96 atoms): 58 to 151 s each on 16 vCPUs (AMD EPYC, Intel Xeon).", "rev-vdW-DF2 single point on a slab in our DFT code, with a search for lower electronic states, 3 runs (92 to 96 atoms): 25 to 239 s each on 16 vCPUs (AMD EPYC).", "a search for a fragment's poses with the learned potential PET-MAD (88 atoms): 159 s on 16 vCPUs (AMD EPYC).", "a search for a fragment's poses among spectators with the learned potential PET-MAD (96 atoms): 407 s on 16 vCPUs (AMD EPYC).", "r²SCAN+rVV10 single point on a slab in our DFT code, with a search for lower electronic states, 2 runs (92 to 96 atoms): 112 to 128 s each on 16 vCPUs (AMD EPYC).", "optB88-vdW single point on a slab in our DFT code, with a search for lower electronic states, 2 runs (92 to 96 atoms): 49 to 145 s each on 16 vCPUs (AMD EPYC, Intel Xeon).", "RPBE single point on a slab in our DFT code, with a search for lower electronic states, 2 runs (92 to 96 atoms): 37 s each on 16 vCPUs (AMD EPYC).", "rev-vdW-DF2 force constants of an adsorbate by finite differences in our DFT code (96 atoms): 456 s on 16 vCPUs (AMD EPYC)."]}